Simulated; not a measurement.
{"formula": "CaPt3In2", "space_group": "P6/mmm", "property": "plasma frequency and Fermi velocity", "method": {"name": "r²SCAN", "program": "The DFT code and BoltzTraP2 26.3.1", "known_error": "In our tests on 28 metals, its plasma frequencies missed the measured ones by 13% in the median and were mostly too high, most of all in the magnets Fe and FeSn, at 1.7 and 2.6 times the measured."}, "notes": ["BoltzTraP2 interpolated the bands from 330 irreducible k-points. The sums over the Fermi surface are at 300 K, without spin–orbit coupling. The plasma frequency is Drude's, unscreened. All electrons are taken to have one mean free path λ, which isn't calculated. Correlations that make electrons heavier are left out."], "structure": {"cell": {"a": 5.729, "c": 4.29}, "sites": [["Ca", "1a", 0, 0, 0], ["Pt", "3g", 0.5, 0, 0.5], ["In", "2c", "1/3", "2/3", 0]], "relaxed_in": "r²SCAN", "starting_structure": "a calculated one from the Alexandria database"}, "values": {"plasma_frequency_eV": 5.55, "rms_fermi_velocity_1e5_m_per_s": 9.1, "resistivity_times_mean_free_path_1e-16_ohm_m2": 15.5, "lowest_plasma_frequency_eV": 3.39, "highest_plasma_frequency_eV": 8.33, "resistivity_times_mean_free_path_along_best_axis_1e-16_ohm_m2": 7.63, "resistivity_times_mean_free_path_along_worst_axis_1e-16_ohm_m2": 32.3}, "ground_state": {"method": "r²SCAN", "program": "dft", "energy_above_hull_meV_per_atom": 95, "magnetic_order": "none"}, "notes_on_the_results": {"notes": ["The plasma frequency is 3.39 eV in the ab plane and 8.33 along c, with a root mean square of 5.55. On their own k-mesh, these sums have 0.29 states per eV and atom at the Fermi level.", "The resistivity times λ is 32.3 × 10⁻¹⁶ Ω m² in the ab plane and 7.63 along c, with a harmonic mean of 15.5."]}, "run_times": {"this_property": ["r²SCAN single point with band energies, 2 runs (6 atoms, 441 k-points): 14 s (bands at 60 k-points) and 18 s (bands at 152 k-points) on 4 vCPUs (Intel Xeon).", "r²SCAN single point with band energies, 3 runs (6 atoms, 441 k-points): from 6 s (bands at 330 k-points) to 18 s (bands at 320 k-points) on 16 vCPUs (Intel Xeon), summing to 38 s.", "BoltzTraP2, band interpolation and Boltzmann transport, 3 runs (6 atoms, 5 bands): from 9 s (152 irreducible k-points) to 11 s (330 irreducible k-points) on 4 vCPUs (Intel Xeon), summing to 30 s.", "Together these used 14 vCPU-minutes."]}}